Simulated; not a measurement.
{"formula": "VB2", "space_group": "P6/mmm", "property": "the elastic constants, and the bulk, shear and Young's moduli, in HSE06+D3", "method": {"name": "small strains in HSE06, starting from the crystal as relaxed in HSE06+D3", "program": "dft", "run_in": "HSE06+D3", "in_general": "The crystal is relaxed in HSE06, with D3 dispersion if its ground state is in HSE06+D3 or has layers, chains or molecules, and strained slightly along each independent direction, in its magnetic order. Each cell's atoms are relaxed on a coarse k-mesh, and r²SCAN's change of stress on a fine one corrects for that, except in magnetic, correlated or nearly gapless insulators. The moduli are Hill's means at 0 K. The DFT code relaxes the crystal and each strained cell's atoms, and gives the stresses. Our own scripts combine them and fit the constants."}, "caution": "Some of these results are doubtful; see the notes after them.", "values": {"bulk_modulus_in_HSE06+D3_in_GPa": 336, "shear_modulus_in_HSE06+D3_in_GPa": 301, "Young's_modulus_in_HSE06+D3_in_GPa": 696}, "structure": {"cell": {"a": 2.945, "c": 2.936}, "sites": [["V", "1a", 0, 0, 0], ["B", "2d", "1/3", "2/3", 0.5]], "relaxed_in": "HSE06+D3", "starting_structure": "a measured one from the Crystallography Open Database"}, "notes_on_the_results": {"notes": ["The DFT code strained the relaxed crystal in HSE06+D3. Its largest moment is 0.08 μB. Its stresses are corrected for a coarse k-mesh by runs of r²SCAN+rVV10. r²SCAN has next to no gap there, so that correction is rough.", "Elastic constants in GPa (atoms relaxed under strains of about 2%, x along a and y in the plane of a and b): C₁₁ = 812, C₁₂ = 134, C₁₃ = 135, C₃₃ = 615, C₄₄ = 282.", "A polycrystal, by Hill's mean: bulk modulus 336 GPa, shear modulus 301 GPa, Young's modulus 696 GPa, Poisson's ratio 0.15.", "With 1,911 k-points on the coarse mesh in place of 1,331, the bulk and shear moduli are 336 and 301 GPa, and single strains' stiffnesses move by up to 1%.", "Held at the hybrid's lattice and not its own, and with its atoms relaxed, r²SCAN+rVV10 gives a bulk modulus of 362 GPa and a shear modulus of 297 GPa."], "on_the_method": {"caveats": ["The DFT code strained the relaxed crystal in HSE06+D3. Its largest moment is 0.08 μB. Its stresses are corrected for a coarse k-mesh by runs of r²SCAN+rVV10.", "r²SCAN has next to no gap there, so that correction is rough.", "With 1,911 k-points on the coarse mesh in place of 1,331, the bulk and shear moduli are 336 and 301 GPa, and single strains' stiffnesses move by up to 1%."]}}, "run_times": {"this_calculation": ["r²SCAN+rVV10 relaxation in a fixed cell for the elastic constants, 10 runs (3 atoms, 25×25×25 k-mesh, spin-polarised): from 13 s (1 step) to 2.1 min (4 steps) on 16 vCPUs, summing to 9.1 min.", "HSE06+D3 relaxation in a fixed cell for the elastic constants, 10 runs (3 atoms, 11×11×11 k-mesh, spin-polarised): from 55 s (1 step) to 9.2 min (3 steps) on 16 vCPUs, summing to 34 min.", "r²SCAN+rVV10 single point for the elastic constants, 12 runs (3 atoms): from 2 s (11×11×11 k-mesh) to 8 s (25×25×25 k-mesh) on 4 vCPUs (Intel Xeon), summing to 54 s.", "r²SCAN+rVV10 single point for the elastic constants, 2 runs (3 atoms, 25×25×25 k-mesh): 12 to 13 s each on 16 vCPUs (AMD EPYC).", "HSE06+D3 single point for the elastic constants, 4 runs (3 atoms, 1,911 k-points): 47 s to 2.6 min each on 16 vCPUs, summing to 6.2 min.", "Together these used 13 vCPU-hours."]}}